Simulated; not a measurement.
{"formula": "BaAg2Pa2S7", "space_group": "I4/mmm", "property": "relaxed structure and formation energy", "method": {"name": "r²SCAN+rVV10", "program": "dft", "known_error": "On compounds of Pa to Cm in our tests, with or without rVV10, it missed over 50 measured formation enthalpies by 0.07 to 0.08 eV per atom and 147 volumes by 2.2% on average. Its competing phases and elements may have used any of our builds. Put on one zero, their energies agreed within 0.13 meV per atom in nine of ten, but about one magnetic run in fifty ended in another state."}, "notes": ["The values with spin–orbit coupling rest on a further run, with no atom moved. All the others leave it out. With Pa to Cm we haven't tested the coupling's effect on the formation energy against measurement, and it can differ much between functionals and between programs.", "The hull is built from a list of measured and predicted phases of these elements, in the same method. Most of those were relaxed by a learned potential and then loosely by DFT, which in a few left the potential's cell as it was.", "In our tests the cohesive energies of 22 transition metals missed by 0.4 eV per atom on average, and a compound carries its elements' errors in proportion.", "In our tests the cohesive energies of Th to Cm missed by up to 1 eV per atom.", "A label such as S1 counts that element's sites, in the structure's order.", "Our list of phases has no other structure of this formula, so none was compared.", "Few compounds of Pa have been made, so a missing competing phase is likelier than usual.", "Protactinium has no stable isotope, so this crystal is radioactive.", "Its two gaps alone don't show whether spin–orbit coupling has inverted the bands.", "r²SCAN+rVV10 puts Cu's and Ag's filled d levels too high, so such a compound's gap is typically 0.6 to 1.1 eV too narrow, and can close.", "With spin–orbit coupling a gap in r²SCAN+rVV10 is usually too narrow, unless the bands are inverted, so it needn't be nearer the real one than the gap without."], "caution": "Some of these results are doubtful; see the notes after them.", "structure": {"cell": {"a": 5.298, "c": 20.449}, "sites": [["Ag", "4d", 0, 0.5, 0.25], ["Ba", "2a", 0, 0, 0], ["Pa", "4e", 0, 0, 0.3718], ["S", "2b", 0, 0, 0.5], ["S", "4e", 0, 0, 0.2481], ["S", "8g", 0, 0.5, 0.1105]], "relaxed_in": "r²SCAN+rVV10", "before_relaxation": {"source": "a calculated one from the Alexandria database", "space_group": "Immm", "cell": {"a": 5.243, "b": 5.306, "c": 22.028}, "sites": [["Ag", "4i", 0, 0, 0.2249], ["Ba", "2b", 0, 0.5, 0.5], ["Pa", "4j", 0.5, 0, 0.3799], ["S", "2d", 0.5, 0, 0.5], ["S", "4i", 0, 0, 0.105], ["S", "4i", 0, 0, 0.3974], ["S", "4j", 0.5, 0, 0.2636]]}}, "values": {"formation_energy_eV_per_atom": -1.499, "energy_above_hull_meV_per_atom": 14, "cohesive_energy_eV_per_atom": 5.15, "band_gap_eV": 0.46, "gap_is_direct": false, "least_direct_gap_eV": 0.51, "density_g_per_cm3": 6.01, "volume_Å3_per_atom": 23.92, "magnetic_order": "none", "formation_energy_with_spin_orbit_eV_per_atom": -1.506, "band_gap_with_spin_orbit_eV": 0.25, "least_direct_gap_with_spin_orbit_eV": 0.25, "dimensions_of_bonding": 3, "is_polar": false, "nearest_neighbours_Å": {"Pa–S": 2.53, "Ag–S": 2.65, "Ba–S": 3.48}, "neighbours": {"Ag": "6 S (4 at 2.65 and 2 at 2.85 Å) [AgS₆ octahedron]", "Ba": "12 S (8 at 3.48 and 4 at 3.75 Å) [BaS₁₂ cuboctahedron]", "Pa": "6 S (1 at 2.53, 1 at 2.62 and 4 at 2.67 Å) [PaS₆ octahedron, angles 82 to 98°]", "S1": "2 Pa at 2.62 Å (180° apart) and 4 Ba at 3.75 Å", "S2": "1 Pa at 2.53 Å and 4 Ag at 2.65 Å", "S3": "2 Pa at 2.67 Å, 1 Ag at 2.85 Å and 2 Ba at 3.48 Å"}, "shortest_distances_of_other_pairs_Å": {"Ag–Pa": 3.64, "Ag–Ag": 3.75}, "lowest_mixture_of_other_formulas": [{"formula": "AgPaS3", "space_group": "Cmcm", "share_of_atoms": 0.694, "formation_energy_eV_per_atom": -1.293, "structure_is_from": "our own calculations"}, {"formula": "Ba3AgPaS6", "space_group": "R-3c", "share_of_atoms": 0.306, "formation_energy_eV_per_atom": -2.012, "structure_is_by_analogy": true}], "energy_above_that_mixture_meV_per_atom": 14}, "notes_on_the_results": {"notes": ["DFT reaches this structure both by itself and after a learned potential has taken the relaxation's first steps. No distortion of lower symmetry was looked for, except any that an order of spins or orbitals brings, so the crystal may be unstable against one.", "With a gap as narrow as this crystal's, r²SCAN+rVV10 can put the wrong valley lowest, as it does in Ge.", "The crystal's relaxation began in space group Immm with 12 atoms in the primitive cell, and ended within 0.03 Å of the higher symmetry of space group I4/mmm.", "Through its 6 S, Ag shares edges with 4 Ag and 4 Pa, and corners with 4 Ag (Ag–S–Ag 178°) and 4 Ba. Through its 12 S, Ba shares faces with 4 Ba and 8 Pa, and corners with 8 Ag and 4 Ba. Through its 6 S, Pa shares faces with 4 Ba, edges with 4 Ag, and corners with 5 Pa (Pa–S–Pa 165 to 180°).", "The formation energy is relative to fcc Ag, bcc Ba, tetragonal Pa and orthorhombic S₈.", "No moments survive from a start with parallel spins.", "The band gap is indirect, from the zone-boundary point k = (0.5, 0.5, 0) to the zone-boundary point k = (0, 0, 1). The least direct gap lies at the zone-boundary point k = (0.5, 0.5, 0). Here k is in the reciprocal axes of the conventional cell."]}, "run_times": {"relaxation_and_ground_state": ["The learned potential PET-MAD, first guess at the structure, which DFT may not use (12 atoms): 9 s on 4 vCPUs (AMD EPYC).", "r²SCAN+rVV10 single point, 6 runs (12 atoms): from 13 s (75 k-points) to 26 s (192 k-points) on 4 vCPUs (Intel Xeon), summing to 2.1 min.", "r²SCAN+rVV10 relaxation (12 atoms, 64 k-points, 8 steps): 21 s on 16 vCPUs (Intel Xeon).", "r²SCAN+rVV10 relaxation, 2 runs (12 atoms, 36 k-points): 22 s (2 steps) and 27 s (7 steps) on 4 vCPUs (Intel Xeon).", "r²SCAN+rVV10 single point with band energies (12 atoms, 72 k-points, bands at 60 k-points): 16 s on 16 vCPUs (Intel Xeon).", "r²SCAN+rVV10 single point with band energies (12 atoms, 72 k-points, bands at 15 k-points): 24 s on 4 vCPUs (Intel Xeon).", "r²SCAN+rVV10+SOC single point with band energies, 2 runs (12 atoms, 75 k-points): 14 s (bands at 7 k-points) and 24 s (with a search for the band edges over many further k-points) on 16 vCPUs (Intel Xeon).", "Together these used 34 vCPU-minutes."]}}